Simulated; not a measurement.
{"formula": "C3H7ClN8", "space_group": "P-1", "property": "effective masses", "method": {"name": "r²SCAN+rVV10 without spin–orbit coupling or phonons, as the bare bands' conductivity masses, averaged over each edge's carriers at 300 K", "program": "The DFT code and BoltzTraP2 26.3.1"}, "notes": ["A carrier's mass is the harmonic mean over directions.", "The distance to the next band is the least at one k-point, among the states within 0.1 eV of the edge.", "A density-of-states mass gives the effective density of states at 300 K, and can lie under the conductivity mass where a band isn't parabolic.", "Values are capped at 50 mₑ. A heavier mass is only rough, and the interpolation's noise can make it far too light.", "Coordinates of k are in the reciprocal axes of the conventional cell.", "The remaining notes are on the crystal's structure and ground state.", "In a crystal of molecules, the gap in r²SCAN+rVV10 was typically 35 to 45% narrower than by G₀W₀ in our tests."], "values": {"electron_mass_mₑ": 5.2, "electron_masses_by_direction_mₑ": {"at 11° from a": 2.3, "at 18° from the normal to the ac plane": 12, "at 16° from the normal to the ab plane": 20}, "electron_density_of_states_mass_mₑ": 6.3, "effective_density_of_conduction_states_at_300_K_per_cm3": 4e+20, "conduction_bottom_at": "zone-boundary point k = (0.5, 0, 0.5)", "distance_to_the_next_conduction_band_eV": 0.29, "hole_mass_mₑ": 34, "hole_masses_by_direction_mₑ": {"at 14° from the normal to the ab plane": 18, "at 7° from a": 46, "at 16° from the normal to the ac plane": "over 50"}, "hole_density_of_states_mass_mₑ": 20, "effective_density_of_valence_states_at_300_K_per_cm3": 2.3e+21, "valence_top_at": "zone-boundary point k = (0.5, 0, 0.5)", "distance_to_the_next_valence_band_eV": 0.01}, "structure": {"cell": {"a": 6.839, "b": 6.691, "c": 8.232, "alpha": 86.38, "beta": 78.51, "gamma": 74.1}, "sites": [["C", "2i", 0.0116, 0.1777, 0.1869], ["C", "2i", 0.2522, 0.685, 0.1371], ["C", "2i", 0.288, 0.7986, 0.8817], ["H", "2i", 0.0268, 0.604, 0.3046], ["H", "2i", 0.1276, 0.0678, 0.3931], ["H", "2i", 0.2614, 0.5641, 0.3705], ["H", "2i", 0.2959, 0.0516, 0.6021], ["H", "2i", 0.293, 0.1609, 0.2297], ["H", "2i", 0.3763, 0.8005, 0.5423], ["H", "2i", 0.4452, 0.3038, 0.8502], ["N", "2i", 0.0377, 0.2472, 0.0313], ["N", "2i", 0.1503, 0.1451, 0.284], ["N", "2i", 0.1548, 0.737, 0.0067], ["N", "2i", 0.1708, 0.6282, 0.2866], ["N", "2i", 0.1815, 0.8583, 0.7565], ["N", "2i", 0.2528, 0.9171, 0.5961], ["N", "2i", 0.4412, 0.7148, 0.081], ["N", "2i", 0.4672, 0.7887, 0.918], ["Cl", "2i", 0.3155, 0.3778, 0.6256]], "relaxed_in": "r²SCAN+rVV10", "starting_structure": "a calculated one from the Materials Cloud three-dimensional crystals database, as copied in the data set Massive Atomic Diversity"}, "ground_state": {"method": "r²SCAN+rVV10", "program": "dft", "energy_above_hull_meV_per_atom": 230, "magnetic_order": "none"}, "notes_on_the_results": {"notes": ["Holes, whose edge lies at the zone-boundary point k = (0.5, 0, 0.5): 18.5 mₑ at 14° from the normal to the ab plane, 45.7 at 7° from a and 75 at 16° from the normal to the ac plane, with a harmonic mean of 33.6. Their density-of-states mass, with all bands and valleys, is 20.1 mₑ. At the edge's own wavevector, the next band lies 0.17 eV lower. Among the states within 0.1 eV of the edge, that vertical distance falls to about 0.01 eV."], "on_the_method": {"known_error": "We have no test on crystals of molecules or on bands as narrow as its electrons' and holes', whose masses depend strongly on the functional, and whose real carriers often hop as small polarons."}}, "run_times": {"this_property": ["r²SCAN+rVV10 single point with band energies, 4 runs (38 atoms, 36 k-points): from 10 s (bands at 74 k-points) to 35 s (bands at 295 k-points) on 16 vCPUs, summing to 91 s.", "BoltzTraP2, band interpolation and Boltzmann transport (38 atoms, 5 bands, 333 irreducible k-points): 3 s on 4 vCPUs (AMD EPYC).", "Together these used 24 vCPU-minutes."]}}